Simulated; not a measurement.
{"title": "Neutral ligand's displacement, on hydroxylated α-Al₂O₃(0001), with 15.3 bridging OH per nm²: a surface O displaces CO from W(CO)₆", "sort": "neutral ligand's displacement", "process": "Steps of this sort occur in a precursor's half-cycle of atomic layer deposition. These molecules and this surface are one of many combinations that were calculated for comparison, and need not be a working process.", "equation": "W(CO)₆ → W(CO)₅* + CO", "notation": "A star marks what is bound to the surface. CO is carbonyl.", "surface": "hydroxylated α-Al₂O₃(0001), with 15.3 bridging OH per nm²", "molecules": ["W(CO)₆, hexacarbonyltungsten", "CO, carbon monoxide"], "series": [{"series": "on several surfaces: a surface X displaces CO from W(CO)₆", "what_changes": "the surface", "here": "hydroxylated α-Al₂O₃(0001), with 15.3 bridging OH per nm²"}, {"series": "on hydroxylated α-Al₂O₃(0001), with 15.3 bridging OH per nm²: a surface O displaces CO from M(CO)₆", "what_changes": "the central atom M", "here": "W"}], "method": {"slab": "The slab was cut from the bulk crystal, with 4 Al–O₃–Al layers, of which the lowest is held. Each outer Al was replaced by three H. Its back is bare and relaxed. The cell has r²SCAN+rVV10's own lattice constants. For this record DFT relaxed all but the 35 held atoms of the slab's 154 (Al₄₉H₂₁O₈₄), in a periodic cell of 12.58 by 12.58 Å at 120° (1.37 nm²) that is 25 Å high.", "dft": "Plane-wave PAW DFT in our DFT code, with a cutoff of 540 eV (around which the plane waves fade out), the Γ point alone, Gaussian smearing of 0.01 eV and a dipole correction. Each gas is one molecule in a box, at the same cutoff. Structures were converged on r²SCAN+rVV10's own forces, to 0.03 eV/Å unless a doubt says otherwise, by our optimiser, in which a learned potential only chooses the next point. Each energy is then a single point with a search for lower electronic states, magnetic ones included. The values in HSE06-D3(BJ), rev-vdW-DF2, RPBE and ωB97M-V are such single points on r²SCAN+rVV10's structures, and not those methods' own minima or saddles. RPBE has no dispersion term, so can put a state that dispersion binds, as it does a large adsorbed molecule, far too high.", "search": "Paths were searched with the potential PET-MAD (PET-MAD-S 1.6, learned from r²SCAN without spin), with D3(BJ) added. From 6 choices of reacting atoms it relaxed 224 poses with the bonds half made, tried to climb from 40 of them to saddles, and drove the bonds from 20 other starts, and found 17 paths, repeats included. A second learned potential made 152 further searches for saddles and relaxed 200 poses of the adsorbed gas. The path that is given began as the second potential's proposal. 10 of the lowest paths were then tried in DFT. The record gives one that runs downhill from the gas if there is one, and otherwise the lowest, preferring those without side reactions. Each saddle has a negative curvature in DFT, and was followed down on both sides. A lower path, or another reaction altogether, may exist. Any barrier between the gas and the path's start wasn't searched for in DFT.", "zero_point_terms": "They are harmonic, from the vibrations of 17 atoms at and around the reacting bonds, with all the others held. Each is for r²SCAN+rVV10's own states, and needn't suit a method whose value is between others.", "warnings": "The optimiser's points go through the program's interface for dynamics, which can warn of a trajectory's energy whenever the search jumps to an unrelated structure. A real change of electronic state at a given structure shows against its single point, and is then listed as a doubt."}, "known_errors": ["This sort of step hasn't been checked against measurements. Where 17 of our saddles' energies from the gas were set against experiments, mostly for small molecules on silicon and metals, r²SCAN+rVV10 was off by 0.38 eV on average (70% of their mean size), and too low in 16. On the same structures the error was 0.30 eV (55%) in rev-vdW-DF2, 0.28 eV (51%) in RPBE.", "In 97 random steps of this kind, searched with one potential, a second search with twice the tries found a path more than 0.1 eV lower, or one with no barrier, in 16, where barriers averaged 0.9 eV. Three slower ones hadn't ended, and neither search can find a mechanism that wasn't among its routes.", "On our structures, mostly of non-metals, VASP's single points repeated 133 of r²SCAN+rVV10's barriers to 0.008 eV on average (1% of their mean size), and 159 reaction energies to 0.012 eV (1%). A finer k-mesh moved such values by under 0.01 eV on average (under 1%), and by 0.17 eV at most.", "Energies are electronic ones, extrapolated to no smearing, with no zero-point, thermal or entropy terms and no spin–orbit coupling. They hold for this slab and coverage, and the slab's size wasn't varied for this case."], "doubts": ["Some of these results are doubtful; see the notes after them."], "reacting_bonds": {"site_and_mechanism": "at an OH bonded to two Al", "bonds_to_form": ["W155–O114"], "bonds_to_break": ["W155–C160"]}, "outcome": "One saddle was found on the path.", "values": [{"quantity": "barrier", "definition": "The energy of the saddle less that of the path's start.", "eV": {"r²SCAN+rVV10": 1.64, "HSE06-D3(BJ)": 1.58, "rev-vdW-DF2": 1.66, "RPBE": 2.08, "ωB97M-V": 1.56}, "agreement": "The slab's 4 methods with dispersion span 0.10 eV, or 6% of r²SCAN+rVV10's value.", "zero_point_term_to_add_eV": {"r²SCAN+rVV10": -0.05}}, {"quantity": "saddle's energy from the gas", "definition": "The energy of the saddle less that of the reactants apart. It's negative where the saddle lies below the gas's level.", "eV": {"r²SCAN+rVV10": 1.19, "HSE06-D3(BJ)": 1.01, "rev-vdW-DF2": 1.29, "RPBE": 2.25, "ωB97M-V": 1.08}, "agreement": "The slab's 4 methods with dispersion agree on the sign, and span 0.28 eV, or 24% of r²SCAN+rVV10's value. RPBE, without dispersion, has the same sign as r²SCAN+rVV10.", "zero_point_term_to_add_eV": {"r²SCAN+rVV10": -0.03}}, {"quantity": "reverse barrier", "definition": "The energy of the saddle less that of the path's end.", "eV": {"r²SCAN+rVV10": 0.8, "HSE06-D3(BJ)": 0.84, "rev-vdW-DF2": 0.77, "RPBE": 0.47, "ωB97M-V": 0.81}, "agreement": "The slab's 4 methods with dispersion span 0.07 eV, or 9% of r²SCAN+rVV10's value.", "zero_point_term_to_add_eV": {"r²SCAN+rVV10": 0.01}}, {"quantity": "largest rise", "definition": "Each method's own largest rise from one state to a later one, between the reactants and the products, among the states that it calculated. In r²SCAN+rVV10 it's from the path's start to the saddle.", "eV": {"r²SCAN+rVV10": 1.64, "HSE06-D3(BJ)": 1.58, "rev-vdW-DF2": 1.66, "RPBE": 2.25, "ωB97M-V": 1.56}, "agreement": "The slab's 4 methods with dispersion span 0.10 eV, or 6% of r²SCAN+rVV10's value.", "zero_point_term_to_add_eV": {"r²SCAN+rVV10": -0.05}}, {"quantity": "adsorption energy", "definition": "The energy of the path's start less that of the reactants apart. It's negative where the gas binds, before it reacts. Only places near the reacting sites were searched.", "eV": {"r²SCAN+rVV10": -0.45, "HSE06-D3(BJ)": -0.57, "rev-vdW-DF2": -0.37, "RPBE": 0.17, "ωB97M-V": -0.48}, "agreement": "The slab's 4 methods with dispersion agree on the sign, and span 0.20 eV, or 44% of r²SCAN+rVV10's value. RPBE, without dispersion, has the opposite sign to r²SCAN+rVV10.", "zero_point_term_to_add_eV": {"r²SCAN+rVV10": 0.02}}, {"quantity": "reaction energy", "definition": "The energy of the products apart less that of the reactants apart. It's negative where the step releases energy. The surface after was relaxed from this path's end, and may not be in its lowest form.", "eV": {"r²SCAN+rVV10": 0.59, "HSE06-D3(BJ)": 0.4, "rev-vdW-DF2": 0.7, "RPBE": 1.73, "ωB97M-V": 0.47}, "agreement": "The slab's 4 methods with dispersion agree on the sign, and span 0.30 eV, or 51% of r²SCAN+rVV10's value. RPBE, without dispersion, has the same sign as r²SCAN+rVV10.", "zero_point_term_to_add_eV": {"r²SCAN+rVV10": -0.06}}, {"quantity": "reaction energy to the lowest product found", "definition": "The same equation's energy, to the lowest product of a separate search over sites and conformers, which a learned potential proposed and DFT relaxed. No path to that product was calculated. This case's series take this value. Its route or site, before it relaxed: at an OH bonded to two Al. In it O128 is bonded to H151, Al109, Al100 and W155; W155 is bonded to C162, C164, C166, C158, C156 and O128.", "eV": {"r²SCAN+rVV10": 0.35, "HSE06-D3(BJ)": 0.16, "rev-vdW-DF2": 0.49, "RPBE": 1.56, "ωB97M-V": 0.22}, "agreement": "The slab's 4 methods with dispersion agree on the sign, and span 0.33 eV, or 94% of r²SCAN+rVV10's value. RPBE, without dispersion, has the same sign as r²SCAN+rVV10."}, {"quantity": "reaction energy before anything leaves", "definition": "The energy of the path's end less that of the reactants apart.", "eV": {"r²SCAN+rVV10": 0.39, "HSE06-D3(BJ)": 0.17, "rev-vdW-DF2": 0.52, "RPBE": 1.79, "ωB97M-V": 0.27}, "agreement": "The slab's 4 methods with dispersion agree on the sign, and span 0.35 eV, or 90% of r²SCAN+rVV10's value. RPBE, without dispersion, has the same sign as r²SCAN+rVV10.", "zero_point_term_to_add_eV": {"r²SCAN+rVV10": -0.04}}, {"quantity": "desorption energy of what leaves", "definition": "The energy of the products apart less that of the path's end. It includes the surface's relaxation afterwards, and no barrier to it was searched for.", "eV": {"r²SCAN+rVV10": 0.2, "HSE06-D3(BJ)": 0.23, "rev-vdW-DF2": 0.19, "RPBE": -0.05, "ωB97M-V": 0.2}, "agreement": "The slab's 4 methods with dispersion agree on the sign, and span 0.04 eV, or 20% of r²SCAN+rVV10's value. RPBE, without dispersion, has the opposite sign to r²SCAN+rVV10.", "zero_point_term_to_add_eV": {"r²SCAN+rVV10": -0.02}}], "rate_constants": {"about": "log₁₀ of rates in s⁻¹ over one saddle at one site, by harmonic transition-state theory. Each takes its method's energies, and r²SCAN+rVV10's quantum vibrations of the atoms that the zero-point terms cover, with those under 50 cm⁻¹ raised to that. The spread is that of the methods with dispersion. It isn't the whole error, since tunnelling, other paths, anharmonic motion and the other atoms' entropy are left out. None is given where a barrier is too low for the theory, or from a molecule that the method binds by under 3kT. They haven't been checked against measurements, and aren't rates of growth or etching.", "tables": [{"of": "From the gas over the saddle. It's for a free site and an ideal gas at 1 Torr, and holds while adsorbed molecules mostly desorb again. None is given where they would mostly fill the site.", "rates": [{"celsius": 100, "log10_per_second": {"r²SCAN+rVV10": -15.5, "HSE06-D3(BJ)": -13.1, "rev-vdW-DF2": -16.9, "RPBE": -29.9, "ωB97M-V": -14.1}, "spread_in_decades": 3.8}, {"celsius": 200, "log10_per_second": {"r²SCAN+rVV10": -12.0, "HSE06-D3(BJ)": -10.1, "rev-vdW-DF2": -13.1, "RPBE": -23.4, "ωB97M-V": -10.9}, "spread_in_decades": 3.0}, {"celsius": 300, "log10_per_second": {"r²SCAN+rVV10": -9.7, "HSE06-D3(BJ)": -8.1, "rev-vdW-DF2": -10.6, "RPBE": -19.0, "ωB97M-V": -8.7}, "spread_in_decades": 2.5}, {"celsius": 400, "log10_per_second": {"r²SCAN+rVV10": -8.0, "HSE06-D3(BJ)": -6.7, "rev-vdW-DF2": -8.8, "RPBE": -16.0, "ωB97M-V": -7.2}, "spread_in_decades": 2.1}]}, {"of": "From the path's start over the saddle. The molecule can desorb instead, so this doesn't rank gases by how readily they react.", "rates": [{"celsius": 100, "log10_per_second": {"r²SCAN+rVV10": -8.7, "HSE06-D3(BJ)": -7.9, "rev-vdW-DF2": -9.0, "RPBE": null, "ωB97M-V": -7.6}, "spread_in_decades": 1.4}, {"celsius": 200, "log10_per_second": {"r²SCAN+rVV10": -4.1, "HSE06-D3(BJ)": -3.4, "rev-vdW-DF2": -4.3, "RPBE": null, "ωB97M-V": -3.2}, "spread_in_decades": 1.1}, {"celsius": 300, "log10_per_second": {"r²SCAN+rVV10": -1.1, "HSE06-D3(BJ)": -0.5, "rev-vdW-DF2": -1.2, "RPBE": null, "ωB97M-V": -0.4}, "spread_in_decades": 0.8}, {"celsius": 400, "log10_per_second": {"r²SCAN+rVV10": 1.0, "HSE06-D3(BJ)": 1.5, "rev-vdW-DF2": 0.9, "RPBE": null, "ωB97M-V": 1.6}, "spread_in_decades": 0.7}]}, {"of": "Backwards from the path's end over the saddle. The molecule can desorb instead, so this doesn't rank gases by how readily they react.", "rates": [{"celsius": 100, "log10_per_second": {"r²SCAN+rVV10": 0.9, "HSE06-D3(BJ)": 0.4, "rev-vdW-DF2": 1.3, "RPBE": null, "ωB97M-V": 0.9}, "spread_in_decades": 0.9}, {"celsius": 200, "log10_per_second": {"r²SCAN+rVV10": 3.3, "HSE06-D3(BJ)": 2.8, "rev-vdW-DF2": 3.6, "RPBE": null, "ωB97M-V": 3.2}, "spread_in_decades": 0.8}, {"celsius": 300, "log10_per_second": {"r²SCAN+rVV10": 4.8, "HSE06-D3(BJ)": 4.4, "rev-vdW-DF2": 5.0, "RPBE": null, "ωB97M-V": 4.7}, "spread_in_decades": 0.6}, {"celsius": 400, "log10_per_second": {"r²SCAN+rVV10": 5.8, "HSE06-D3(BJ)": 5.5, "rev-vdW-DF2": null, "RPBE": null, "ωB97M-V": 5.8}}]}]}, "states": {"about": "All of these are r²SCAN+rVV10's, unless a key names another method. An atom's number is its place in the cell, and a bonded neighbour is any atom within about 1.3 times the sum of the covalent radii, which at a saddle can be a mere contact. Energies count from the surface before the step, with any arriving gas far away. An imaginary wavenumber is from DFT's curvature along a direction that the optimiser's model gave, so its size is a lower limit. Stiff vibrations are the harmonic ones above 1300 cm⁻¹, of the atoms around the reacting bonds alone. A slab's gap and edges are those of the whole thin slab at its k-points, surface states and underside included, so they aren't the material's own. Where a molecule has no bound empty level, its LUMO is a state of its box. The dipole is the whole cell's, and is positive where its positive end is on top.", "in_order": [{"state": "the surface before the step", "is": "a minimum", "stiff_vibrations_per_cm": [3839], "bonded_neighbours_Å": {"O114": "H135 0.96, Al110 1.83, Al100 1.94"}, "bader_charges_e": {"O114": -1.43}, "gap_eV": {"r²SCAN+rVV10": 5.0, "HSE06-D3(BJ)": 5.69}, "band_edges_from_the_vacuum_eV": {"r²SCAN+rVV10": {"highest_filled": -5.57, "lowest_empty": -0.57}, "HSE06-D3(BJ)": {"highest_filled": -6.32, "lowest_empty": -0.63}}, "dipole_e_Å": 0.84}, {"state": "the arriving gas", "is": "a molecule of WC₆O₆", "lengths_Å": {"W155–C160": 2.05}, "stiff_vibrations_per_cm": [2039, 2039, 2040, 2065, 2066, 2168], "bonded_neighbours_Å": {"W155": "C166 2.05, C158 2.05, C162 2.05, C160 2.05, C164 2.05, C156 2.05", "C160": "O161 1.14, W155 2.05"}, "bader_charges_e": {"W155": 1.63, "C160": 0.9}, "homo_lumo_gap_eV": {"r²SCAN+rVV10": 3.86, "HSE06-D3(BJ)": 4.54}}, {"state": "the path's start", "is": "a minimum", "energy_eV": -0.45, "lengths_Å": {"W155–O114": 5.18, "W155–C160": 2.04}, "stiff_vibrations_per_cm": [2026, 2028, 2047, 2062, 2063, 2166, 3837], "bonded_neighbours_Å": {"O114": "H135 0.96, Al110 1.83, Al100 1.94", "W155": "C160 2.04, C156 2.04, C164 2.04, C158 2.05, C166 2.05, C162 2.05", "C160": "O161 1.14, W155 2.04"}, "bader_charges_e": {"O114": -1.44, "W155": 1.63, "C160": 0.91, "sum over the atoms from the gas": 0.0}, "gap_eV": {"r²SCAN+rVV10": 2.62, "HSE06-D3(BJ)": 3.76}, "dipole_e_Å": 0.94}, {"state": "the saddle", "is": "a saddle", "energy_eV": 1.19, "lengths_Å": {"W155–O114": 3.38, "W155–C160": 3.22}, "angles_deg": {"C160–W155–O114": 58}, "imaginary_wavenumber_per_cm": 80, "stiff_vibrations_per_cm": [1984, 1992, 2001, 2037, 2120, 2142, 3742], "bonded_neighbours_Å": {"O114": "H135 0.97, Al110 1.85, Al100 2.01", "W155": "C162 1.93, C164 2.03, C156 2.03, C166 2.04, C158 2.05", "C160": "O161 1.13"}, "bader_charges_e": {"O114": -1.44, "W155": 1.57, "C160": 1.17}, "gap_eV": {"r²SCAN+rVV10": 2.32, "HSE06-D3(BJ)": 3.01}, "dipole_e_Å": 0.17}, {"state": "the path's end", "is": "a minimum", "energy_eV": 0.39, "lengths_Å": {"W155–O114": 2.35, "W155–C160": 4.89}, "stiff_vibrations_per_cm": [1956, 1957, 1993, 2006, 2108, 2209, 3414], "bonded_neighbours_Å": {"O114": "H135 0.98, Al110 1.88, Al100 2.30, W155 2.35", "W155": "C162 1.96, C166 2.03, C164 2.03, C158 2.04, C156 2.05, O114 2.35", "C160": "O161 1.12"}, "bader_charges_e": {"O114": -1.44, "W155": 1.67, "C160": 1.2}, "gap_eV": {"r²SCAN+rVV10": 2.84, "HSE06-D3(BJ)": 3.5}, "dipole_e_Å": -0.15}, {"state": "the surface after the step", "is": "a minimum", "lengths_Å": {"W155–O114": 2.36}, "stiff_vibrations_per_cm": [1956, 1962, 1994, 2007, 2108, 3417], "bonded_neighbours_Å": {"O114": "H135 0.98, Al110 1.88, Al100 2.29, W155 2.36", "W155": "C162 1.96, C164 2.03, C166 2.03, C158 2.04, C156 2.04, O114 2.36"}, "bader_charges_e": {"O114": -1.44, "W155": 1.66}, "gap_eV": {"r²SCAN+rVV10": 2.83, "HSE06-D3(BJ)": 3.49}, "band_edges_from_the_vacuum_eV": {"r²SCAN+rVV10": {"highest_filled": -6.02, "lowest_empty": -3.19}, "HSE06-D3(BJ)": {"highest_filled": -6.36, "lowest_empty": -2.87}}, "dipole_e_Å": -0.21}, {"state": "the leaving gas", "is": "a molecule of CO", "stiff_vibrations_per_cm": [2195], "bonded_neighbours_Å": {"C160": "O161 1.13"}, "bader_charges_e": {"C160": 1.21}, "homo_lumo_gap_eV": {"r²SCAN+rVV10": 7.82, "HSE06-D3(BJ)": 9.19}}]}, "structures": {"about": "Positions in Å of the reacting groups and the atoms that hold them, with the vacuum along +z. The slab is periodic in its plane, so two bonded atoms may be printed a cell apart. The minima and saddles are r²SCAN+rVV10's.", "the path's start": "Al100 1.80 5.18 11.38; Al110 2.67 7.80 11.72; O114 1.55 6.66 12.61; H135 1.96 6.35 13.42; W155 -0.57 7.35 17.29; C156 0.03 8.94 16.14; O157 0.37 9.84 15.52; C158 1.11 7.57 18.44; O159 2.06 7.68 19.07; C160 0.46 6.05 16.09; O161 1.04 5.31 15.45; C162 -1.60 8.65 18.49; O163 -2.18 9.38 19.16; C164 -2.24 7.08 16.13; O165 -3.18 6.91 15.51; C166 -1.15 5.78 18.46; O167 -1.48 4.90 19.12", "the saddle": "Al100 1.79 5.18 11.37; Al110 2.68 7.80 11.74; O114 1.61 6.66 12.72; H135 2.19 6.23 13.36; W155 1.02 7.22 15.99; C156 1.40 9.14 15.45; O157 1.55 10.27 15.36; C158 2.99 7.03 16.50; O159 4.09 6.96 16.81; C160 2.48 4.53 14.98; O161 3.17 3.77 15.45; C162 0.67 7.98 17.73; O163 0.45 8.43 18.77; C164 -0.95 7.46 15.54; O165 -2.07 7.64 15.39; C166 0.52 5.43 16.85; O167 0.20 4.49 17.42", "the path's end": "Al100 1.79 5.13 11.28; Al110 2.68 7.81 11.77; O114 1.69 6.73 12.93; H135 2.35 6.05 13.19; W155 1.35 6.99 15.25; C156 1.78 8.99 15.28; O157 1.96 10.12 15.46; C158 3.31 6.48 15.49; O159 4.41 6.20 15.70; C160 3.31 2.53 15.61; O161 3.55 3.19 16.50; C162 1.24 7.16 17.20; O163 1.18 7.26 18.35; C164 -0.63 7.43 15.22; O165 -1.75 7.66 15.34; C166 0.79 5.07 15.55; O167 0.43 4.02 15.85"}, "notes_on_the_results": {"doubts": ["Another proposed path, which might be lower, came to nothing in DFT. A fragment took another site first."]}, "run_times": ["search for the step's paths with the learned potential PET-MAD and D3(BJ) (167 atoms): 12,500 s on 16 vCPUs (AMD EPYC).", "first guesses at the step's saddles with the learned potential PET-MAD and D3(BJ) (167 atoms): 952 s on 16 vCPUs (AMD EPYC).", "searches for saddles and their ends with a learned potential, and not DFT, 3 runs (167 atoms): 58 to 328 s each on one shared H100.", "turning groups about their bonds, with no energies: 4 s on 4 vCPUs (AMD EPYC).", "relaxations with a learned potential, and not DFT, 2 runs (165 to 167 atoms): 44 to 49 s each on one shared H100.", "checks of the proposed structures with the learned potential PET-MAD and D3(BJ), 2 runs (167 atoms): 43 to 165 s each on 8 vCPUs (AMD EPYC, Intel Xeon).", "r²SCAN+rVV10 relaxation in our DFT code, with the learned potential PET-MAD choosing the steps, 9 runs (154 to 167 atoms): 34 to 267 s each on 16 vCPUs (AMD EPYC, Intel Xeon).", "r²SCAN+rVV10 single point in our DFT code, with a search for lower electronic states, 12 runs (154 to 167 atoms): 48 to 291 s each on 16 vCPUs (AMD EPYC, AMD EPYC 9755, Intel Xeon, Intel Xeon 6975P-C).", "r²SCAN+rVV10 relaxation of a molecule in our DFT code, with the learned potential PET-MAD choosing the steps, 3 runs (2 to 13 atoms): 17 to 215 s each on 8 vCPUs (AMD EPYC).", "r²SCAN+rVV10 single point of a molecule in our DFT code, with a search for lower electronic states, 2 runs (2 to 13 atoms): 50 to 104 s each on 8 vCPUs (AMD EPYC, Intel Xeon).", "r²SCAN+rVV10 search for saddles and their ends in our DFT code, with the learned potential PET-MAD choosing the steps (167 atoms): 6,538 s on 16 vCPUs (Intel Xeon).", "search for the lowest product with the learned potential PET-MAD and D3(BJ) (167 atoms): 541 s on 16 vCPUs (AMD EPYC).", "rev-vdW-DF2 single point in our DFT code, with a search for lower electronic states, 2 runs (154 to 165 atoms): 30 to 190 s each on 16 vCPUs (AMD EPYC, Intel Xeon).", "RPBE single point in our DFT code, with a search for lower electronic states, 2 runs (154 to 165 atoms): 27 to 69 s each on 16 vCPUs (AMD EPYC, Intel Xeon).", "HSE06-D3(BJ) single point in our DFT code, with a search for lower electronic states, 2 runs (154 to 165 atoms): 18 to 20 s each on one H100.", "ωB97M-V single point in our DFT code, with a search for lower electronic states (165 atoms): 35 s on one H100.", "rev-vdW-DF2 single point of a molecule in our DFT code, with a search for lower electronic states, 2 runs (2 to 13 atoms): 12 to 41 s each on 8 vCPUs (AMD EPYC).", "RPBE single point of a molecule in our DFT code, with a search for lower electronic states, 2 runs (2 to 13 atoms): 7 to 24 s each on 8 vCPUs (AMD EPYC).", "HSE06-D3(BJ) single point of a molecule in our DFT code, with a search for lower electronic states (13 atoms): 10 s on one H100.", "ωB97M-V single point of a molecule in our DFT code, with a search for lower electronic states (13 atoms): 16 s on one H100.", "HSE06-D3(BJ) single point of a molecule in our DFT code, with a search for lower electronic states (2 atoms): 24 s on 8 vCPUs (Intel Xeon).", "ωB97M-V single point of a molecule in our DFT code, with a search for lower electronic states (2 atoms): 31 s on 8 vCPUs (AMD EPYC).", "ωB97M-V single point in our DFT code, with a search for lower electronic states (154 atoms): 21 s on one H200.", "rev-vdW-DF2 single points on 4 structures in our DFT code, with a search for lower electronic states (167 atoms): 218 s on 16 vCPUs (AMD EPYC).", "RPBE single points on 4 structures in our DFT code, with a search for lower electronic states (167 atoms): 327 s on 16 vCPUs (AMD EPYC).", "HSE06-D3(BJ) single points on 4 structures in our DFT code, with a search for lower electronic states (167 atoms): 57 s on one H100.", "ωB97M-V single points on 4 structures in our DFT code, with a search for lower electronic states (167 atoms): 159 s on one H100.", "r²SCAN+rVV10 force constants by finite differences in our DFT code, 5 runs (154 to 167 atoms): 274 to 1,691 s each on 16 vCPUs (AMD EPYC, Intel Xeon, Intel Xeon 6975P-C).", "r²SCAN+rVV10 force constants by finite differences in our DFT code, 2 runs (2 to 13 atoms): 32 to 570 s each on 8 vCPUs (AMD EPYC)."]}